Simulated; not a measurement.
{"formula": "CaNiVO(PO4)2", "space_group": "Pnma", "property": "dielectric response", "method": {"name": "r²SCAN+U (U = 2.4 eV on Ni and 1 eV on V) finite displacements for the vibrations and the Born charges, by forces and Berry phases, and HSE06 perturbation theory for the electronic permittivity, at 0 K, in its magnetic order and averaged over that order's domains", "program": "dft", "known_error": "In our tests of this method on magnetic insulators in which HSE06 gave a value, most of them with a U, the electronic permittivity was typically 5% from the measured one (12 crystals, whose mean errors reached 10%), and the static one typically 7% (15, many measured at room temperature, whose mean errors reached 21%)."}, "notes": ["Perturbation theory here doesn't take r²SCAN with spin, so the electronic permittivity is HSE06's, on the same structure.", "The indices and the reflectance, at normal incidence, hold well below the gap and above the vibrations, and the polarisability is by Clausius and Mossotti's relation. A single permittivity is a mean over directions, and the single index and the reflectance follow from the mean electronic permittivity. The principal indices are listed lowest first, and the birefringence is their spread.", "Tensors have x along a and y in the plane of a and b, and a Born tensor is that of the atom at its site's listed position, with a row for each direction of the field. An element's sites are numbered in the structure's order.", "The listed frequencies are harmonic, at Γ and transverse, with each degenerate set given once. Stability away from Γ wasn't calculated.", "The remaining notes are on the crystal's structure and ground state.", "In our tests on oxides, the gap in r²SCAN with a U missed measured ones by 0.5 eV on average, and was about as often too wide as too narrow.", "r²SCAN+U can choose the wrong magnetic order, or give one to a crystal that really has none."], "values": {"static_permittivity": 9.7, "electronic_permittivity": 3.2, "ionic_permittivity": 6.51, "refractive_index": 1.79, "principal_refractive_indices": [1.778, 1.78, 1.805], "birefringence": 0.026, "reflectance_below_the_gap": 0.08, "electronic_polarisability_Å3_per_formula_unit": 16.7, "static_permittivity_tensor": [[8.0, 0, 0], [0, 8.54, 0], [0, 0, 12.6]], "electronic_permittivity_tensor": [[3.26, 0, 0], [0, 3.16, 0], [0, 0, 3.17]], "born_charges_e": [{"site": "Ca", "mean": 2.55, "tensor": [[2.43, 0, 0.07], [0, 2.62, 0], [0.27, 0, 2.59]]}, {"site": "Ni", "mean": 2.3, "tensor": [[2.47, 0, 0.12], [-0.22, 2.29, 0.06], [-0.2, -0.25, 2.13]]}, {"site": "V", "mean": 4.35, "tensor": [[4.3, 0, -0.25], [0, 4.38, 0], [0, 0, 4.38]]}, {"site": "P1", "mean": 3.41, "tensor": [[4.34, 0, -0.13], [0, 3.52, 0], [-0.53, 0, 2.37]]}, {"site": "P2", "mean": 4.17, "tensor": [[3.87, 0, -0.48], [0, 4.22, 0], [-0.94, 0, 4.43]]}, {"site": "O1", "mean": -2.05, "tensor": [[-2.53, 0, -1.45], [0, -1.02, 0], [-2.09, 0, -2.6]]}, {"site": "O2", "mean": -1.82, "tensor": [[-1.34, 0, 0.88], [0, -1.28, 0], [0.99, 0, -2.84]]}, {"site": "O3", "mean": -1.83, "tensor": [[-2.41, 0, 0.15], [0, -1.11, 0], [0.22, 0, -1.98]]}, {"site": "O4", "mean": -1.74, "tensor": [[-2.33, 0, 0.16], [0, -1.02, 0], [0.34, 0, -1.88]]}, {"site": "O5", "mean": -1.82, "tensor": [[-1.29, 0, -0.32], [0, -1.64, 0], [-0.48, 0, -2.53]]}, {"site": "O6", "mean": -1.75, "tensor": [[-2.14, -0.63, -0.24], [-0.46, -2.13, -0.06], [-0.32, -0.19, -0.97]]}, {"site": "O7", "mean": -2.01, "tensor": [[-1.62, 0.38, 0.05], [0.55, -3.35, 0.07], [-0.07, 0.17, -1.07]]}], "infrared_active_frequencies_cm-1": [49, 67, 95, 111, 119, 128, 130, 137, 160, 160, 166, 174, 183, 199, 202, 212, 216, 219, 234, 243, 248, 262, 263, 268, 270, 273, 287, 289, 317, 327, 332, 366, 366, 369, 376, 387, 397, 412, 418, 452, 461, 512, 519, 552, 563, 578, 578, 586, 589, 620, 622, 649, 658, 831, 832, 937, 946, 962, 975, 980, 1014, 1015, 1053, 1058, 1067, 1072, 1077, 1178, 1217], "permittivity_that_each_adds": [0.07, 0.19, 0.0, 1.41, 0.0, 0.09, 0.31, 0.09, 0.12, 0.0, 0.0, 0.0, 0.26, 0.0, 0.0, 0.0, 0.33, 0.3, 0.07, 0.03, 0.13, 0.18, 0.01, 0.01, 0.0, 0.09, 0.04, 0.0, 0.04, 0.01, 0.66, 0.01, 0.03, 0.08, 0.19, 0.47, 0.03, 0.04, 0.08, 0.0, 0.04, 0.0, 0.02, 0.03, 0.04, 0.03, 0.0, 0.04, 0.0, 0.14, 0.01, 0.01, 0.0, 0.13, 0.01, 0.03, 0.0, 0.05, 0.0, 0.16, 0.0, 0.02, 0.0, 0.09, 0.07, 0.04, 0.07, 0.04, 0.03], "other_optical_frequencies_cm-1": [82, 83, 85, 95, 103, 114, 116, 118, 123, 133, 135, 139, 145, 154, 164, 165, 166, 166, 182, 184, 185, 191, 192, 197, 217, 218, 228, 240, 246, 250, 251, 253, 258, 262, 270, 280, 289, 289, 305, 314, 320, 324, 328, 349, 353, 355, 360, 373, 375, 376, 377, 386, 391, 391, 398, 410, 439, 439, 440, 446, 509, 516, 553, 558, 569, 577, 579, 582, 585, 590, 592, 593, 613, 652, 664, 668, 835, 847, 937, 945, 962, 977, 981, 983, 983, 1009, 1013, 1041, 1075, 1078, 1090, 1091, 1105, 1127, 1132, 1139], "highest_polar_longitudinal_frequency_cm-1": 1251}, "structure": {"cell": {"a": 14.109, "b": 6.402, "c": 7.348}, "sites": [["Ca", "4c", 0.219, 0.25, 0.1212], ["Ni", "4a", 0, 0, 0], ["V", "4c", 0.1179, 0.25, 0.656], ["P", "4c", 0.3095, 0.25, 0.6173], ["P", "4c", 0.4366, 0.25, 0.1465], ["O", "4c", 0.0132, 0.25, 0.4969], ["O", "4c", 0.0631, 0.25, 0.8581], ["O", "4c", 0.2322, 0.25, 0.4655], ["O", "4c", 0.2461, 0.25, 0.7906], ["O", "4c", 0.4835, 0.25, 0.3342], ["O", "8d", 0.1302, 0.5519, 0.1115], ["O", "8d", 0.1308, 0.5608, 0.6299]], "relaxed_in": "r²SCAN+U (U = 2.4 eV on Ni and 1 eV on V)", "starting_structure": "a measured one from the Crystallography Open Database"}, "ground_state": {"method": "r²SCAN+U", "program": "dft", "energy_above_hull_meV_per_atom": 0, "magnetic_order": "antiferromagnetic"}, "notes_on_the_results": {"notes": ["Of the 6.51 that the ions add to the mean permittivity, 1.41 comes from the vibration at 111 cm⁻¹ (kinetic energy 74% Ca and 13% O) and 0.66 from that at 332 cm⁻¹ (72% O and 10% V). The lowest vibration that adds 0.1 or more is at 67 cm⁻¹ (52% O, 16% Ca, 11% P and 11% V), and adds 0.19. The polar vibrations' mean frequency, weighted by what each adds and taken over inverse squares, is 165 cm⁻¹. That leaves out those under 67 cm⁻¹, which together add only 0.07.", "The lowest optical vibration's kinetic energy is 53% O, 24% Ni and 15% P, and the highest one's 68% O and 31% P.", "The structure's symmetry forbids piezoelectricity.", "For comparison, the crystal was relaxed again and calculated wholly in PBEsol, with a U of 6.2 eV on Ni and 2.4 eV on V. Its volume there is 0.2% larger. Its gap on the k-mesh is then 1.81 eV. That gives a mean electronic permittivity of 3.60 and a static one of 11.2, with the lowest vibration at 47 cm⁻¹. That relaxation, and any run in PBEsol with phonons or Berry phases, count in this record's times, but not in its values."]}, "run_times": {"this_property": ["r²SCAN+U finite-difference Γ-point phonons with their ground state (112 atoms, 12 k-points, spin-polarised): 2.0 h on 16 vCPUs (AMD EPYC).", "r²SCAN+U single point with Berry-phase polarisation, 103 runs (112 atoms, 20 k-points, spin-polarised): 1.9 to 8.4 min each on 16 vCPUs, summing to 6.8 h.", "HSE06 single point (112 atoms, 4 k-points, spin-polarised): 64 min on 32 vCPUs (AMD EPYC).", "HSE06 DFPT permittivity and Born charges with their ground state (112 atoms, 4 k-points, further k-points of its own for the field's response, spin-polarised): 32 min on 32 vCPUs (AMD EPYC).", "PBEsol+U single point, 3 runs (112 atoms, spin-polarised): from 32 s (8 k-points) to 1.9 min (32 k-points) on 16 vCPUs (AMD EPYC), summing to 3.2 min.", "PBEsol+U search for the lowest filling of the orbitals (112 atoms, 3 k-points, spin-polarised, light settings): 3.7 min on 16 vCPUs (AMD EPYC).", "PBEsol+U relaxation (112 atoms, 8 k-points, spin-polarised, 7 steps): 77 s on 16 vCPUs (AMD EPYC).", "PBEsol+U single point with band energies, 3 runs (112 atoms, 32 k-points, spin-polarised): from 1.9 min (bands at 7 k-points) to 6.3 min (bands at 17 k-points) on 16 vCPUs, summing to 12 min.", "PBEsol+U DFPT Γ-point phonons, permittivity and Born charges with their ground state (112 atoms, 12 k-points, further k-points of its own for the field's response, spin-polarised): 98 min on 16 vCPUs (AMD EPYC).", "Together these used 224 vCPU-hours."]}}